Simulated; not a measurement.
{"formula": "USeS", "space_group": "Pnma", "property": "Raman spectrum", "method": {"name": "harmonic modes at Γ, from force constants by displacements in r²SCAN", "program": "The DFT code, with our own scripts for the modes and their symmetries", "known_error": "In our tests on 8 metals, half of 23 measured Raman lines were met within 2.1%, but three were 13 to 15% off."}, "notes": ["Only a few kinds of bond are examined in naming a mode's motion, so it may also stretch others.", "The lines' areas aren't calculated.", "Scattering by magnons is left out.", "The k-points can move a metal's low modes far: in our tests a denser mesh raised one by half in one metal, and made a large imaginary one real in another.", "The vibrations are calculated without spin–orbit coupling, which can shift them with such heavy atoms.", "The remaining notes are on the crystal's structure and ground state.", "A partly filled 5f shell has several states in r²SCAN, and a calculation can end in one that is up to 0.1 eV per atom above the lowest, with another gap and another ranking of the magnetic orders.", "The ground state's moments on uranium are the spins alone, without the orbital moments that spin–orbit coupling brings. The real moments on uranium, and their order, may be quite different, or they may vanish.", "r²SCAN puts the filled 5f levels of uranium too high and the empty ones too low, which can close a gap, and then makes its magnetic order unreliable.", "r²SCAN can give a metal moments that are too large, or that the real one lacks, and can choose the wrong order."], "caution": "Some of these results are doubtful; see the notes after them.", "structure": {"cell": {"a": 7.383, "b": 4.183, "c": 8.667}, "sites": [["U", "4c", 0.2309, 0.25, 0.1245], ["Se", "4c", 0.4698, 0.25, 0.835], ["S", "4c", 0.3563, 0.25, 0.432]], "relaxed_in": "r²SCAN", "starting_structure": "a calculated one from the Materials Project"}, "values": {"lines_allowed_by_symmetry": 18, "strongest_line_cm-1": null, "strongest_line_percent_of_area": null, "strongest_line_efficiency_1e-9_per_cm_per_sr": null, "total_efficiency_1e-9_per_cm_per_sr": null, "lines": [{"frequency_cm-1": 57, "symmetry": "B3g", "kinetic_energy_and_motion": "U 97%"}, {"frequency_cm-1": 57, "symmetry": "B1g", "kinetic_energy_and_motion": "U 97%"}, {"frequency_cm-1": 60, "symmetry": "Ag", "kinetic_energy_and_motion": "U 97%"}, {"frequency_cm-1": 81, "symmetry": "Ag", "kinetic_energy_and_motion": "U 92%"}, {"frequency_cm-1": 106, "symmetry": "B2g", "kinetic_energy_and_motion": "U 98%"}, {"frequency_cm-1": 122, "symmetry": "Ag", "kinetic_energy_and_motion": "Se 95%"}, {"frequency_cm-1": 123, "symmetry": "B1g", "kinetic_energy_and_motion": "Se 97%"}, {"frequency_cm-1": 128, "symmetry": "B2g", "kinetic_energy_and_motion": "U 83%, Se 17%"}, {"frequency_cm-1": 130, "symmetry": "B3g", "kinetic_energy_and_motion": "Se 100%"}, {"frequency_cm-1": 136, "symmetry": "B2g", "kinetic_energy_and_motion": "Se 89%"}, {"frequency_cm-1": 140, "symmetry": "Ag", "kinetic_energy_and_motion": "Se 95%"}, {"frequency_cm-1": 154, "symmetry": "B2g", "kinetic_energy_and_motion": "Se 88%"}, {"frequency_cm-1": 250, "symmetry": "Ag", "kinetic_energy_and_motion": "S 92%; stretches U–S"}, {"frequency_cm-1": 252, "symmetry": "B2g", "kinetic_energy_and_motion": "S 98%; stretches U–S"}, {"frequency_cm-1": 273, "symmetry": "B1g", "kinetic_energy_and_motion": "S 96%; stretches U–S"}, {"frequency_cm-1": 276, "symmetry": "B3g", "kinetic_energy_and_motion": "S 98%; stretches U–S"}, {"frequency_cm-1": 277, "symmetry": "Ag", "kinetic_energy_and_motion": "S 95%; stretches U–S"}, {"frequency_cm-1": 286, "symmetry": "B2g", "kinetic_energy_and_motion": "S 95%; stretches U–S"}], "optical_modes_by_where_symmetry_allows_them": {"Raman": "6Ag + 3B1g + 6B2g + 3B3g", "infrared": "5B1u + 2B2u + 5B3u", "neither Raman nor infrared": "3Au"}}, "ground_state": {"method": "r²SCAN", "program": "dft", "energy_above_hull_meV_per_atom": 0, "magnetic_order": "ferromagnetic", "kind_of_order_is_decided_in_this_method": false}, "notes_on_the_results": {"notes": ["In r²SCAN the crystal has no gap, so any laser would be in resonance.", "Its harmonic spectrum, by frozen waves, isn't settled, since shifts of the atoms by about 0.003 Å changed the energy or the moments by more than harmonic forces allow. So its stability isn't known, and the same may have spoilt the numbers here.", "The remaining notes are on the crystal's structure and ground state.", "Learned potentials relaxed some other structures of this formula and put them higher, and DFT didn't calculate them, so one may still be lower.", "The magnetic order is undecided, since the lowest states are too close to rank with confidence.", "The gap depends on the order: in r²SCAN and on the same k-points, another state, with opposed spins and no net moment, has a gap of 0.21 eV.", "The ground state's bands, in r²SCAN, touch or overlap only slightly, and that functional can close a real gap.", "Spin–orbit coupling takes the ground state's density of states at the Fermi level from 0.02 to 0.06 per eV per atom."]}, "run_times": {"this_property": ["r²SCAN finite-difference Γ-point phonons with their ground state (12 atoms, 320 k-points, spin-polarised): 38 min on 16 vCPUs (Intel Xeon)."]}}